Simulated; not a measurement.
{"formula": "Rb2OsO2F4", "space_group": "C2/m", "property": "Mössbauer parameters", "of": {"nucleus": "189Os"}, "method": {"name": "r²SCAN", "program": "dft", "known_error": "These runs use's own PAW data, which differ from the ground state's."}, "notes": ["The parameters are for atoms at rest. Velocities are for the γ ray of 36.2 keV. The coupling is eQVzz, for the ground level's tabulated quadrupole moment Q of +860 mb (Stone, IAEA, INDC(NDS)-0833, 2021).", "The isomer shift is against a source of ¹⁸⁹Ir, from the density at the nucleus by a straight line that is fitted to the measured shifts of 5 sites. So few sites, none of them in an alloy, make the known error itself unsure, and three of them are complex ions, which we calculated in salts of our own choice. We haven't compared this nucleus's calculated couplings with measured ones.", "Spin–orbit coupling is left out, which can move the gradients at and beside Os. In our tests it moved some heavy elements' by next to nothing, and Bi's in Bi₂Se₃ by over half.", "The remaining notes are on the crystal's structure and ground state.", "The gap in r²SCAN is typically 20 to 30% too narrow, by our tests."], "values": {"sites": {"Os": {"isomer_shift_mm_per_s": -0.22, "quadrupole_coupling_mm_per_s": -35.29, "Vzz_1e21_V_per_m2": -49.5, "asymmetry": 0.04, "Vzz_axis": "towards a neighbouring O"}}}, "structure": {"cell": {"a": 10.119, "b": 6.112, "c": 4.769, "beta": 90.84}, "sites": [["Rb", "4i", 0.3365, 0, 0.7024], ["Os", "2a", 0, 0, 0], ["O", "4i", 0.1343, 0, 0.2306], ["F", "8j", 0.0844, 0.2401, 0.7875]], "relaxed_in": "r²SCAN", "starting_structure": "a calculated one, made by putting other elements into a structure from the Materials Project or the Crystallography Open Database and relaxing it with the learned potential PET-OMat"}, "ground_state": {"method": "r²SCAN", "program": "dft", "energy_above_hull_meV_per_atom": 0, "magnetic_order": "none"}, "notes_on_the_results": {"notes": ["By Löwdin's projections in the DFT code, Os's d orbitals hold 5.57 electrons, and dxy + dx²−y² − (dxz + dyz)/2 − dz² is +0.79, with z along the axis of Vzz. These counts move charge from anions to cations, so they compare only between sites with like neighbours, and to about 0.03 electron. A positive imbalance makes Vzz more positive, but uneven p orbitals, which aren't counted, often outweigh it."]}, "run_times": {"this_property": ["r²SCAN single point with electric field gradients (9 atoms, 240 k-points): 11 s on 4 vCPUs (Intel Xeon).", "r²SCAN single point (9 atoms, 240 k-points): 16 s on 4 vCPUs (Intel Xeon).", "Together these used 1.8 vCPU-minutes."]}}